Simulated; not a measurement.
{"formula": "La2Ni2Pd", "space_group": "P4/mbm", "property": "optical response and colour of a metal", "method": {"name": "r²SCAN", "program": "dft", "known_error": "In our tests on 21 metals, its reflectance near 633 nm missed the measured one by 4 percentage points in the median, but by 19 to 28 in copper, TiN and AuAl₂, and in an earlier test by 38 in VN."}, "notes": ["The spectrum is that of independent particles, without local fields or spin–orbit coupling. The free electrons' damping isn't calculated, but taken as 0.1 eV. The transitions between bands are smeared by 0.1 eV, and their lifetimes, which would smooth peaks and dips, are left out.", "A reflectance is a flat surface's at normal incidence, and the colour is that of its mirror reflection in daylight. They and ε are means over polarisations. The film is free-standing and has that mean ε, and the sunlight is AM1.5G. The sphere is far smaller than the wavelength, and a value for a range is a mean over photon energy.", "r²SCAN misplaces the f levels of La, so the transitions from or to them are unreliable.", "The lowest plasmon is taken as the first energy at which ε₁ rises through zero with an ε₂ under 2, or under 5 if that zero is sharp. The strongest peak of energy loss can lie far higher. Over 8 eV ε₁ often grazes zero, so the plasmon can be many eV wide, and another zero could have counted. Its energy hasn't been tested against measurement."], "values": {"unscreened_plasma_energy_of_free_electrons_eV": 3.5, "least_unscreened_plasma_energy_over_polarisations_eV": 3.24, "polarisation_of_plasmon_and_onset": "along c", "lowest_plasmon_eV": 11.18, "interband_onset_eV": null, "reflectance_percent": {"450 nm": 53, "550 nm": 56, "633 nm": 56, "650 nm": 57}, "permittivity_at_633_nm": {"ε1": -1.4, "ε2": 21}, "interband_ε2": {"0.5 eV": 85, "0.75 eV": 45, "1 eV": 34, "1.25 eV": 27, "1.5 eV": 25, "2 eV": 21, "3 eV": 14, "5 eV": 8.5}, "plasmonic_quality_−ε1/ε2_at_633_nm": 0.07, "colour_CIELAB": {"L*": 80, "a*": -1, "b*": 2, "C*": 2}, "sunlight_absorbed_by_an_opaque_piece_percent": 41, "daylight_through_a_10_nm_film_percent": 22, "width_of_hyperbolic_range_eV": 0.0, "absorption_of_a_small_sphere_in_water_um2_per_um3": {"400 to 700 nm": 16, "700 to 1350 nm": 5.2}, "mean_interband_ε2_from_800_to_2500_nm": 39}, "structure": {"cell": {"a": 7.293, "c": 3.863}, "sites": [["La", "4g", 0.1845, 0.6845, 0], ["Ni", "4h", 0.3841, 0.8841, 0.5], ["Pd", "2b", 0, 0, 0.5]], "relaxed_in": "r²SCAN", "starting_structure": "a calculated one from the Alexandria database"}, "ground_state": {"method": "r²SCAN", "program": "dft", "energy_above_hull_meV_per_atom": 90, "magnetic_order": "none"}, "notes_on_the_results": {"notes": ["The free electrons' plasma energy is 3.50 eV (3.2 across c and 4.0 along c). The plasmon is given for light polarised along c, where the crystal conducts best. That polarisation's ε₁ first rises through zero at 0.74 eV, but with an ε₂ of 28 that is too damped to count as a plasmon. The lowest zero that is sharp, or has little loss, is the plasmon at 11.18 eV.", "For light polarised along c, the ε₂ of the transitions between bands is already over 1 at 0.3 eV, the lowest energy that is looked at, so no onset is given. A clear window, in which it stays under 1 just above the plasmon, is looked for only where the plasmon lies under 5 eV.", "At 633 nm, by axis, ε is −2.7 + 20i across c and 1.1 + 24i along c.", "The absorption of a small sphere of it in water has no strong, clear peak between 0.5 and 5 eV, but rises to 62 μm² per μm³ by 5 eV. The sphere's plasmon needs ε₁ near −3.5 and a small ε₂.", "From 0.75 eV to 2.21 eV, ε₁ is negative for one polarisation and positive for another. But to count as hyperbolic it has to be larger in size than ε₂ in both, and no such range is 0.05 eV wide. Within that stretch it comes nearest at 1.12 eV, where ε is −14 + 29i across c and 10 + 32i along c."]}, "run_times": {"this_property": ["r²SCAN single point with independent-particle optics (10 atoms, 300 k-points, 150-point k-mesh for the optics, 216 bands, k·p interpolation between the k-points): 2.4 min on 4 vCPUs (AMD EPYC)."]}}